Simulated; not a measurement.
{"formula": "AgCdVO4", "space_group": "Pnma", "property": "orbital make-up of the electronic states", "method": {"name": "r²SCAN, with Löwdin's projections of the states", "program": "our DFT code", "known_error": "In our tests on 61 crystals, our DFT code and VASP agreed within 0.05 eV on a centre and 1 point on a share nine times in ten, but another choice of orbitals often changes a share by 10 to 60% of itself, and typically moves a centre by 0.1 eV, or by 0.3 for an early metal's d and 0.7 for a metal's p."}, "notes": ["Our DFT code projects the states on free atoms' orbitals, made orthogonal by Löwdin's method, and our own script averages over energy, so counts and shares are approximate.", "A shell's centre is the mean energy of the middle 80% of its filled states, over all its element's atoms, and its marks are the means around their 10% and 90% points. Its count includes its share of the bonds, so a formally empty shell has one too.", "What a shell has below the lowest energy that is counted, as in the 2s bands of N, O and F, is left out, so its count can be short.", "In our tests against measurement (in arXiv:1505.05245 and arXiv:2007.11150), r²SCAN put the d states of Zn and Cd 1.6 to 3.2 eV too high.", "Energies are from the valence-band top, and states are counted down to −12 eV, or −17 for Cd 4d. A shell may have gaps between its marks, so its centre is a mean and needn't be a level. Weight in a distant band can pull a mark far out, and the centre too.", "The shares of the highest filled and the lowest empty state are means over any states that are degenerate with them. Those within 0.3 eV can differ, since a flatter band nearby can outweigh that state.", "The remaining notes are on the crystal's structure and ground state.", "r²SCAN puts Cu's and Ag's filled d levels too high, so such a compound's gap is typically 0.8 to 1.5 eV too narrow, and can close."], "caution": "Some of these results are doubtful; see the notes after them.", "structure": {"cell": {"a": 9.849, "b": 6.988, "c": 5.445}, "sites": [["Ag", "4c", 0.1496, 0.25, 0.4962], ["Cd", "4a", 0, 0, 0], ["V", "4c", 0.3217, 0.25, 0.0106], ["O", "4c", 0.1442, 0.25, 0.0556], ["O", "4c", 0.3744, 0.25, 0.706], ["O", "8d", 0.117, 0.5536, 0.6545]], "relaxed_in": "r²SCAN", "starting_structure": "a measured one from the Crystallography Open Database"}, "values": {"filled_shells": {"Ag 4d": {"electrons_per_atom": 9.9, "centre_eV": -1.56, "lower_mark_eV": -3.5, "upper_mark_eV": -0.4}, "Cd 4d": {"electrons_per_atom": 9.9, "centre_eV": -6.92, "lower_mark_eV": -7.2, "upper_mark_eV": -5.0}, "V 3d": {"electrons_per_atom": 3.0, "centre_eV": -3.86, "lower_mark_eV": -5.2, "upper_mark_eV": -1.8}, "O 2p": {"electrons_per_atom": 5.0, "centre_eV": -3.05, "lower_mark_eV": -5.2, "upper_mark_eV": -0.9}}, "shares_within_0.3_eV_of_the_valence_band_top_percent": {"Ag 4d": 53, "O 2p": 42, "V 3d": 2, "Cd 4d": 1, "the rest": 2}, "shares_within_0.3_eV_of_the_conduction_band_bottom_percent": {"V 3d": 21, "O 2p": 8, "Ag 4d": 1, "the rest": 70}, "shares_of_the_highest_filled_state_percent": {"Ag 4d": 53, "O 2p": 42, "V 3d": 2, "Cd 4d": 1, "the rest": 2}, "shares_of_the_lowest_empty_state_percent": {"O 2p": 7, "V 3d": 5, "Ag 4d": 1, "the rest": 88}}, "ground_state": {"method": "r²SCAN", "program": "our DFT code", "energy_above_hull_meV_per_atom": 0, "magnetic_order": "none"}, "notes_on_the_results": {"notes": ["The rest of the states lies in shells that aren't named, such as most elements' outer s, or in no orbital, as between the atoms. At the conduction-band bottom it is so large that the named shells are a poor description. Most metals' empty p shells aren't projected on, so their neighbours' counts and shares take in part of that weight."]}, "run_times": {"this_property": ["Our DFT code, r²SCAN single point with density of states (28 atoms, 60 k-points, 480-point k-mesh for the density of states): 50 s on 16 vCPUs (AMD EPYC)."]}}